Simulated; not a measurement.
{"formula": "ZrTe", "space_group": "P-6m2", "property": "Bader charges", "method": {"name": "r²SCAN, with Bader's analysis of the density", "program": "our DFT code", "known_error": "In our tests on over 100 crystals, our DFT code's and VASP's mean charges of an element differed by 0.01 e in the median, and by about 0.3 e at most, in perchlorates, where our DFT code's match a calculation with all the electrons."}, "notes": ["A Bader charge is not an oxidation state: in a salt it's usually smaller, and in an alloy it also counts how the atoms share the space.", "Our own script averages the atoms' charges, and gives any maximum of the density on a bond between two like atoms of a non-metal or metalloid to those atoms.", "Electrons between the atoms, as in an electride, count as an atom's unless the density has a maximum there.", "The values leave out spin–orbit coupling."], "caution": "The crystal's structure or ground state is in some doubt; see the notes after the results.", "structure": {"cell": {"a": 3.806, "c": 3.869}, "sites": [["Zr", "1a", 0, 0, 0], ["Te", "1d", "1/3", "2/3", 0.5]], "relaxed_in": "r²SCAN", "starting_structure": "a measured one from the Crystallography Open Database"}, "values": {"mean_charges_e": {"Zr": 1.26, "Te": -1.26}, "mean_basin_volumes_Å3": {"Zr": 17.9, "Te": 30.7}}, "ground_state": {"method": "r²SCAN", "program": "our DFT code", "energy_above_hull_meV_per_atom": 0, "magnetic_order": "none"}, "notes_on_the_results": {"notes": ["The remaining notes are on the crystal's structure and ground state.", "The ground state's bands, in r²SCAN, touch or overlap only slightly, and that functional can close a real gap."]}, "run_times": {"this_property": ["Our DFT code, r²SCAN single point with Bader charges (2 atoms, 5,100 k-points): 18 s on 4 vCPUs (Intel Xeon)."]}}